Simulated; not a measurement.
{"series": "added H, on bare Pt(111)", "what_changes": "the coverage", "about": "These values are gathered from the members' own records, and the series may have further members that aren't given here. A pair of members is compared in the methods that have both. The methods disagree on it if two put it in opposite orders, each by more than any stated margin, and it's otherwise too close to tell if one is within that margin. Signs are counted likewise. A percentage is null where the mean size is within the margin. Agreement between methods doesn't show that they're right.", "quantities": [{"quantity": "the mean energy of 1/2 H₂(g) → H(surface), in eV", "methods_and_checks": ["r²SCAN+rVV10, on the lowest structures that a search on learned potentials and DFT's relaxations found. A mean or a change counts from the starting surface. RPBE and rev-vdW-DF2 are single points on the r²SCAN+rVV10 structures and lattice, and of those only rev-vdW-DF2 has dispersion. The cell keeps the untreated lattice, so a modified layer can be strained. Energies have no zero-point, thermal or spin–orbit terms, and none is a barrier. Against measurements, r²SCAN+rVV10 overbound atoms on metals by a mean 12% of their bonds (28% for halogens), where RPBE erred by 5%, and its shifts of levels were off by 38%. Both missed our marks."], "members": [{"member": "1.2 per nm², or 1/12 for each (1×1) cell of the unreconstructed face", "note": "The added atoms lie on the surface, and break none of its back bonds. Its own record lists a doubt.", "r²SCAN+rVV10": -0.6, "RPBE": -0.41, "rev-vdW-DF2": -0.51}, {"member": "3.7 per nm², or 1/4 for each (1×1) cell of the unreconstructed face", "note": "The added atoms lie on the surface, and break none of its back bonds. Its own record lists a doubt.", "r²SCAN+rVV10": -0.59, "RPBE": -0.4, "rev-vdW-DF2": -0.5}, {"member": "5.0 per nm², or 1/3 for each (1×1) cell of the unreconstructed face", "note": "The added atoms lie on the surface, and break none of its back bonds. Its own record lists a doubt.", "r²SCAN+rVV10": -0.58, "RPBE": -0.39, "rev-vdW-DF2": -0.5}, {"member": "7.5 per nm², or 1/2 for each (1×1) cell of the unreconstructed face", "note": "The added atoms lie on the surface, and break none of its back bonds. Its own record lists a doubt.", "r²SCAN+rVV10": -0.57, "RPBE": -0.36, "rev-vdW-DF2": -0.47}, {"member": "11.2 per nm², or 3/4 for each (1×1) cell of the unreconstructed face", "note": "The added atoms lie on the surface, and break none of its back bonds. Its own record lists a doubt.", "r²SCAN+rVV10": -0.55, "RPBE": -0.33, "rev-vdW-DF2": -0.45}, {"member": "15.0 per nm², or 1 for each (1×1) cell of the unreconstructed face", "note": "The added atoms lie on the surface, and break none of its back bonds. Its own record lists a doubt.", "r²SCAN+rVV10": -0.54, "RPBE": -0.3, "rev-vdW-DF2": -0.44}, {"member": "22.5 per nm², or 3/2 for each (1×1) cell of the unreconstructed face", "note": "Back bonds broken in the cell: 8. Added atoms that lie beneath a neighbour: 3. Atoms other than H, N, O, S and halogens that lie over 1.2 Å from the starting places that they best match: 1 Pt (up to 4.8 Å; 1 lifted by over 1.5 Å, and at most 2.3). New bonds among the surface's own atoms: 2 Pt–Pt. Its own record lists a doubt.", "r²SCAN+rVV10": -0.38, "RPBE": -0.16, "rev-vdW-DF2": -0.28}, {"member": "30.0 per nm², or 2 for each (1×1) cell of the unreconstructed face", "note": "Back bonds broken in the cell: 21. Added atoms that lie beneath a neighbour: 9. Atoms other than H, N, O, S and halogens that lie over 1.2 Å from the starting places that they best match: 3 Pt (up to 4.1 Å; 3 lifted by over 1.5 Å, and at most 2.3). New bonds among the surface's own atoms: 3 Pt–Pt. Its own record lists a doubt.", "r²SCAN+rVV10": -0.27, "RPBE": -0.11, "rev-vdW-DF2": -0.18}], "agreement": {"margin": 0.03, "all methods": {"on_each_member's_sign": {"agree": 8, "disagree": 0}, "on_each_pair's_order": {"agree": 18, "disagree": 0, "too_close_to_tell": 10}}, "RPBE against r²SCAN+rVV10": {"on_each_member's_sign": {"agree": 8, "disagree": 0}, "on_each_pair's_order": {"agree": 18, "disagree": 0, "too_close_to_tell": 10}, "mean_difference": 0.202, "mean_absolute_difference_as_percent_of_the_mean_size": 39.7, "mean_absolute_difference_in_changes_between_members_as_percent_of_their_mean_size": 23.4}, "rev-vdW-DF2 against r²SCAN+rVV10": {"on_each_member's_sign": {"agree": 8, "disagree": 0}, "on_each_pair's_order": {"agree": 18, "disagree": 0, "too_close_to_tell": 10}, "mean_difference": 0.0938, "mean_absolute_difference_as_percent_of_the_mean_size": 18.4, "mean_absolute_difference_in_changes_between_members_as_percent_of_their_mean_size": 6.6}}}, {"quantity": "the change of the work function, in eV", "methods_and_checks": [{"for": ["1.2 per nm², or 1/12 for each (1×1) cell of the unreconstructed face", "3.7 per nm², or 1/4 for each (1×1) cell of the unreconstructed face", "5.0 per nm², or 1/3 for each (1×1) cell of the unreconstructed face", "7.5 per nm², or 1/2 for each (1×1) cell of the unreconstructed face", "11.2 per nm², or 3/4 for each (1×1) cell of the unreconstructed face", "15.0 per nm², or 1 for each (1×1) cell of the unreconstructed face"], "about": "r²SCAN+rVV10, on the lowest structures that a search on learned potentials and DFT's relaxations found. A mean or a change counts from the starting surface. RPBE and rev-vdW-DF2 are single points on the r²SCAN+rVV10 structures and lattice, and of those only rev-vdW-DF2 has dispersion. The cell keeps the untreated lattice, so a modified layer can be strained. Energies have no zero-point, thermal or spin–orbit terms, and none is a barrier. Against measurements, r²SCAN+rVV10 overbound atoms on metals by a mean 12% of their bonds (28% for halogens), where RPBE erred by 5%, and its shifts of levels were off by 38%. Both missed our marks."}, {"for": ["22.5 per nm², or 3/2 for each (1×1) cell of the unreconstructed face", "30.0 per nm², or 2 for each (1×1) cell of the unreconstructed face"], "about": "r²SCAN+rVV10, on the lowest structures that a search on learned potentials and DFT's relaxations found. A mean or a change counts from the starting surface. RPBE and rev-vdW-DF2 are single points on the r²SCAN+rVV10 structures and lattice, and of those only rev-vdW-DF2 has dispersion. The cell keeps the untreated lattice, so a modified layer can be strained. Energies have no zero-point, thermal or spin–orbit terms, and none is a barrier. Against measurements, r²SCAN+rVV10 overbound atoms on metals by a mean 12% of their bonds (28% for halogens), where RPBE erred by 5%, and its shifts of levels were off by 38%. Both missed our marks. A rebuilt layer's shift of levels depends on the structure that its search ended in, which all the methods share. In 76 such layers a second search moved it by a mean 22% (0.24 eV) in r²SCAN+rVV10, and by up to 2 eV, with a change of sign. It moved 78 plain overlayers' shifts by a mean 4%, and seven of those by 0.05 to 0.5 eV."}], "members": [{"member": "1.2 per nm², or 1/12 for each (1×1) cell of the unreconstructed face", "note": "Its own record lists a doubt.", "r²SCAN+rVV10": -0.06, "RPBE": -0.05, "rev-vdW-DF2": -0.07}, {"member": "3.7 per nm², or 1/4 for each (1×1) cell of the unreconstructed face", "note": "Its own record lists a doubt.", "r²SCAN+rVV10": -0.19, "RPBE": -0.17, "rev-vdW-DF2": -0.22}, {"member": "5.0 per nm², or 1/3 for each (1×1) cell of the unreconstructed face", "note": "Its own record lists a doubt.", "r²SCAN+rVV10": -0.23, "RPBE": -0.2, "rev-vdW-DF2": -0.27}, {"member": "7.5 per nm², or 1/2 for each (1×1) cell of the unreconstructed face", "note": "Its own record lists a doubt.", "r²SCAN+rVV10": -0.38, "RPBE": -0.34, "rev-vdW-DF2": -0.44}, {"member": "11.2 per nm², or 3/4 for each (1×1) cell of the unreconstructed face", "note": "Its own record lists a doubt.", "r²SCAN+rVV10": -0.53, "RPBE": -0.49, "rev-vdW-DF2": -0.61}, {"member": "15.0 per nm², or 1 for each (1×1) cell of the unreconstructed face", "note": "Its own record lists a doubt.", "r²SCAN+rVV10": -0.65, "RPBE": -0.61, "rev-vdW-DF2": -0.75}, {"member": "22.5 per nm², or 3/2 for each (1×1) cell of the unreconstructed face", "note": "Its own record lists a doubt.", "r²SCAN+rVV10": -0.87, "RPBE": -0.79, "rev-vdW-DF2": -0.96}, {"member": "30.0 per nm², or 2 for each (1×1) cell of the unreconstructed face", "note": "Its own record lists a doubt.", "r²SCAN+rVV10": -0.73, "RPBE": -0.62, "rev-vdW-DF2": -0.82}], "agreement": {"margin": 0.03, "all methods": {"on_each_member's_sign": {"agree": 8, "disagree": 0}, "on_each_pair's_order": {"agree": 26, "disagree": 0, "too_close_to_tell": 2}}, "RPBE against r²SCAN+rVV10": {"on_each_member's_sign": {"agree": 8, "disagree": 0}, "on_each_pair's_order": {"agree": 26, "disagree": 0, "too_close_to_tell": 2}, "mean_difference": 0.0462, "mean_absolute_difference_as_percent_of_the_mean_size": 10.2, "mean_absolute_difference_in_changes_between_members_as_percent_of_their_mean_size": 10.5}, "rev-vdW-DF2 against r²SCAN+rVV10": {"on_each_member's_sign": {"agree": 8, "disagree": 0}, "on_each_pair's_order": {"agree": 28, "disagree": 0}, "mean_difference": -0.0625, "mean_absolute_difference_as_percent_of_the_mean_size": 13.7, "mean_absolute_difference_in_changes_between_members_as_percent_of_their_mean_size": 11.2}}}, {"quantity": "the energy to take off PtH(g), in eV", "methods_and_checks": ["r²SCAN+rVV10. Each value is one local removal from the lowest structure that a search found, with ligands from within 5 Å. What stays behind was only relaxed, so a value is an upper bound, and can jump by several eV between members with the atom that was within reach and how well its hole heals. All the methods share those structures, so their agreement doesn't make such a jump a trend in etching. None has been checked against a measurement. RPBE and rev-vdW-DF2 are single points on the r²SCAN+rVV10 structures and lattice, and of those only rev-vdW-DF2 has dispersion. The cell keeps the untreated lattice, so a modified layer can be strained. Energies have no zero-point, thermal or spin–orbit terms, and none is a barrier."], "members": [{"member": "1.2 per nm², or 1/12 for each (1×1) cell of the unreconstructed face", "note": "Bonds cut: 9 Pt–Pt. It had 1 of its 1 ligand already. Its own record lists a doubt.", "r²SCAN+rVV10": 6.64, "RPBE": 5.0, "rev-vdW-DF2": 6.18}, {"member": "3.7 per nm², or 1/4 for each (1×1) cell of the unreconstructed face", "note": "Bonds cut: 9 Pt–Pt and 1 Pt–H. It had none of its 1 ligand, and took 1 from other atoms. Its own record lists a doubt.", "r²SCAN+rVV10": 6.59, "RPBE": 5.02, "rev-vdW-DF2": 6.17}, {"member": "5.0 per nm², or 1/3 for each (1×1) cell of the unreconstructed face", "note": "Bonds cut: 9 Pt–Pt and 1 Pt–H. It had none of its 1 ligand, and took 1 from other atoms. Its own record lists a doubt.", "r²SCAN+rVV10": 6.53, "RPBE": 4.96, "rev-vdW-DF2": 6.13}, {"member": "7.5 per nm², or 1/2 for each (1×1) cell of the unreconstructed face", "note": "Bonds cut: 9 Pt–Pt. It had 1 of its 1 ligand already. Its own record lists a doubt.", "r²SCAN+rVV10": 6.46, "RPBE": 4.88, "rev-vdW-DF2": 6.07}, {"member": "11.2 per nm², or 3/4 for each (1×1) cell of the unreconstructed face", "note": "Bonds cut: 9 Pt–Pt. It had 1 of its 1 ligand already. With the rest in its lowest known form it would be 6.09 eV in r²SCAN+rVV10. Its own record lists a doubt.", "r²SCAN+rVV10": 6.35, "RPBE": 4.74, "rev-vdW-DF2": 5.96}, {"member": "15.0 per nm², or 1 for each (1×1) cell of the unreconstructed face", "note": "Bonds cut: 9 Pt–Pt. It had 1 of its 1 ligand already. Its own record lists a doubt.", "r²SCAN+rVV10": 6.28, "RPBE": 4.64, "rev-vdW-DF2": 5.88}], "agreement": {"margin": 0.03, "all methods": {"on_each_member's_sign": {"agree": 6, "disagree": 0}, "on_each_pair's_order": {"agree": 14, "disagree": 0, "too_close_to_tell": 1}}, "RPBE against r²SCAN+rVV10": {"on_each_member's_sign": {"agree": 6, "disagree": 0}, "on_each_pair's_order": {"agree": 14, "disagree": 0, "too_close_to_tell": 1}, "mean_difference": -1.6, "mean_absolute_difference_as_percent_of_the_mean_size": 24.7, "mean_absolute_difference_in_changes_between_members_as_percent_of_their_mean_size": 22.8}, "rev-vdW-DF2 against r²SCAN+rVV10": {"on_each_member's_sign": {"agree": 6, "disagree": 0}, "on_each_pair's_order": {"agree": 14, "disagree": 0, "too_close_to_tell": 1}, "mean_difference": -0.41, "mean_absolute_difference_as_percent_of_the_mean_size": 6.3, "mean_absolute_difference_in_changes_between_members_as_percent_of_their_mean_size": 17.0}}}, {"quantity": "the energy to take off PtH₃(g), in eV", "methods_and_checks": ["r²SCAN+rVV10. Each value is one local removal from the lowest structure that a search found, with ligands from within 5 Å. What stays behind was only relaxed, so a value is an upper bound, and can jump by several eV between members with the atom that was within reach and how well its hole heals. All the methods share those structures, so their agreement doesn't make such a jump a trend in etching. None has been checked against a measurement. RPBE and rev-vdW-DF2 are single points on the r²SCAN+rVV10 structures and lattice, and of those only rev-vdW-DF2 has dispersion. The cell keeps the untreated lattice, so a modified layer can be strained. Energies have no zero-point, thermal or spin–orbit terms, and none is a barrier."], "members": [{"member": "22.5 per nm², or 3/2 for each (1×1) cell of the unreconstructed face", "note": "Bonds cut: 3 Pt–Pt and 3 Pt–H. It had 3 of its 3 ligands already. Its own record lists a doubt.", "r²SCAN+rVV10": 4.0, "RPBE": 2.72, "rev-vdW-DF2": 3.66}, {"member": "30.0 per nm², or 2 for each (1×1) cell of the unreconstructed face", "note": "Bonds cut: 3 Pt–H and 3 Pt–Pt. It had 3 of its 3 ligands already. Its own record lists a doubt.", "r²SCAN+rVV10": 3.94, "RPBE": 2.72, "rev-vdW-DF2": 3.63}], "agreement": {"margin": 0.03, "all methods": {"on_each_member's_sign": {"agree": 2, "disagree": 0}, "on_each_pair's_order": {"agree": 0, "disagree": 0, "too_close_to_tell": 1}}, "RPBE against r²SCAN+rVV10": {"on_each_member's_sign": {"agree": 2, "disagree": 0}, "on_each_pair's_order": {"agree": 0, "disagree": 0, "too_close_to_tell": 1}, "mean_difference": -1.25, "mean_absolute_difference_as_percent_of_the_mean_size": 31.5, "mean_absolute_difference_in_changes_between_members_as_percent_of_their_mean_size": 100.0}, "rev-vdW-DF2 against r²SCAN+rVV10": {"on_each_member's_sign": {"agree": 2, "disagree": 0}, "on_each_pair's_order": {"agree": 0, "disagree": 0, "too_close_to_tell": 1}, "mean_difference": -0.325, "mean_absolute_difference_as_percent_of_the_mean_size": 8.2, "mean_absolute_difference_in_changes_between_members_as_percent_of_their_mean_size": 50.0}}}]}